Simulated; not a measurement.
{"formula": "GaAlP2", "space_group": "I-42d", "property": "point defect", "of": {"defect": "O on P's site"}, "method": {"name": "HSE06 supercell at one k-point, with the atoms held where r²SCAN left them after a search in PBEsol, and corrected for its size", "program": "VASP 6.6.1, with our DFT code for the band gap and the permittivities, and pydefect 0.10.1 for the correction", "known_error": "Twenty donors' levels were 0.13 eV from measured ones on average, but the eight deeper than 0.1 eV were 0.3 off and the worst 1.2."}, "notes": ["Charges from +1 to −1 were calculated, in a supercell of 48 atoms whose images lie 10.2 Å apart. There, at one mean-value k-point, away from Γ, VASP relaxed twelve defect structures with PBEsol, and then, with r²SCAN, the best at each charge that the defect held. A relaxation stops, often at its first step in the second functional, once it is predicted to gain under 4 meV more in the first or 8 meV in the second, and that gain is counted. One that runs out of steps may have up to 50 meV left. The size correction (after Kumagai and Oba) uses a static permittivity of 10.4.", "Only the nearest neighbours are listed, so longer bonds may be left out.", "The remaining notes are on the crystal's structure and ground state.", "The gap in r²SCAN is typically 20 to 30% too narrow, by our tests."], "caution": "Some of these results are doubtful; see the notes after them.", "values": {"host_band_gap_eV": 2.28, "stable_charges": [1, -1], "further_charges_may_be_stable": true, "transition_levels": [{"charges": "+1/-1", "above_valence_band_eV": 1.57, "below_conduction_band_eV": 0.71}]}, "structure": {"cell": {"a": 5.465, "c": 10.935}, "sites": [["Ga", "4a", 0, 0, 0], ["Al", "4b", 0, 0, 0.5], ["P", "8d", 0.2496, 0.25, 0.125]], "relaxed_in": "r²SCAN", "starting_structure": "a calculated one from the Alexandria database"}, "ground_state": {"method": "r²SCAN", "program": "our DFT code", "energy_above_hull_meV_per_atom": 4, "magnetic_order": "none"}, "notes_on_the_results": {"notes": ["VASP then ran HSE06 on four of the defect's structures and on the perfect cell, with the atoms held. Those are the states that were stable in r²SCAN or might become so, and the hybrid hasn't tested any other charge. The valence-band top is the perfect cell's highest level, moved by r²SCAN's step from its k-point to the true top, and the gap of 2.3 eV is HSE06's by our DFT code.", "As the Fermi level rises through the gap, the defect's charge goes from +1 to −1. (+1/−1) lies 1.57 eV above the valence-band top and 0.71 eV below the conduction-band bottom. It takes more than one electron at once, but there the charge 0 lies 0.02 eV higher, so near that a negative U isn't shown.", "Counting from the valence-band top, the study from r²SCAN's energies, in the same gap, has (+1/0) at 1.37 eV; (0/−1) unsettled at 1.65 eV. That study's energy at a charge of 0 isn't plain r²SCAN's, whose self-interaction tends to spread a carrier. The trapped electron's energy is taken from its orbital, as calculated in the same structure without that carrier. Not all of that study's levels are settled.", "At a charge of +1, it has 2 Al at 1.88 Å and 1 Ga at 2.16 Å, where P had 2 Ga at 2.37 Å and 2 Al at 2.37 Å (of which 1 Ga is now 3.36 Å away), and lies 0.5 Å off the site. At a charge of −1, it has 2 Al at 1.77 Å and 1 Ga at 2.49 Å, where P had 2 Ga at 2.37 Å and 2 Al at 2.37 Å (of which 1 Ga is now 2.92 Å away), and lies 0.9 Å off the site.", "With self-interaction taken out, the study in r²SCAN traps an electron 0.92 eV from the conduction-band bottom, at a charge of 0. Methods can differ by half an eV or more on such a carrier, even on one structure.", "Another form of this crystal is 1 meV per atom lower, so this one may be unstable to a distortion that this supercell can't hold."]}, "run_times": {"this_property": ["Our DFT code, r²SCAN single point (8 atoms, 75 k-points): 6 s on 4 vCPUs (AMD EPYC).", "Our DFT code, HSE06 single point with band energies (8 atoms, 75 k-points, bands at 3 k-points): 28 s on 16 vCPUs (AMD EPYC).", "Our DFT code, r²SCAN single point with band energies (8 atoms, 147 k-points, bands at 4 k-points): 9 s on 4 vCPUs (AMD EPYC).", "Our DFT code, r²SCAN DFPT Γ-point phonons, permittivity and Born charges with their ground state (8 atoms, 5×5×5 k-mesh, further k-points of its own for the field's response): 27 s on 16 vCPUs (AMD EPYC).", "pydefect, finite-size charge corrections, 16 runs: 2 to 3 s each on 4 vCPUs (AMD EPYC), summing to 33 s.", "Its runs, timed or not, include those on the perfect crystal, and the semilocal search for the defect's structures."]}}